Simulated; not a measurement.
{"formula": "LaScMgZn", "space_group": "P4mm", "property": "Bader charges", "method": {"name": "r²SCAN, with Bader's analysis of the density", "program": "our DFT code", "known_error": "In our tests on over 100 crystals, our DFT code's and VASP's mean charges of an element differed by 0.01 e in the median, and by about 0.3 e at most, in perchlorates, where our DFT code's match a calculation with all the electrons."}, "notes": ["A Bader charge is not an oxidation state: in a salt it's usually smaller, and in an alloy it also counts how the atoms share the space.", "Our own script averages the atoms' charges, and gives any maximum of the density on a bond between two like atoms of a non-metal or metalloid to those atoms.", "Electrons between the atoms, as in an electride, count as an atom's unless the density has a maximum there."], "caution": "The crystal's structure or ground state is in some doubt; see the notes after the results.", "values": {"mean_charges_e": {"La": 0.81, "Sc": 1.2, "Mg": -0.2, "Zn": -1.81}, "mean_basin_volumes_Å3": {"La": 28.6, "Sc": 15.5, "Mg": 24.6, "Zn": 30.1}}, "structure": {"cell": {"a": 3.548, "c": 7.841}, "sites": [["La", "1a", 0, 0, 0], ["Sc", "1a", 0, 0, 0.4424], ["Mg", "1b", 0.5, 0.5, 0.6853], ["Zn", "1b", 0.5, 0.5, 0.2716]], "relaxed_in": "r²SCAN", "starting_structure": "a calculated one from the Alexandria database"}, "ground_state": {"method": "r²SCAN", "program": "our DFT code", "energy_above_hull_meV_per_atom": 60, "magnetic_order": "ferromagnetic", "kind_of_order_is_decided_in_this_method": false}, "notes_on_the_results": {"notes": ["The remaining notes are on the crystal's structure and ground state.", "The magnetic order is undecided, since a rougher run with opposed spins, which are slight within the atomic spheres, ended near or below parallel spins and wasn't followed up. DFT often gives a metal weak moments that the real one lacks, so this one's may not be real."]}, "run_times": {"this_property": ["Our DFT code, r²SCAN single point with Bader charges (4 atoms, 2,028 k-points, spin-polarised): 2.3 min on 4 vCPUs (AMD EPYC)."]}}